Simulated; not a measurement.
{"formula": "La2IrPtIn4", "space_group": "Amm2", "property": "plasma frequency and Fermi velocity", "method": {"name": "r²SCAN", "program": "The DFT code and BoltzTraP2 26.3.1", "known_error": "In our tests on 28 metals, its plasma frequencies missed the measured ones by 13% in the median and were mostly too high, most of all in the magnets Fe and FeSn, at 1.7 and 2.6 times the measured."}, "notes": ["BoltzTraP2 interpolated the bands from 480 irreducible k-points. The sums over the Fermi surface are at 300 K, without spin–orbit coupling. The plasma frequency is Drude's, unscreened. All electrons are taken to have one mean free path λ, which isn't calculated. Correlations that make electrons heavier are left out."], "structure": {"cell": {"a": 7.877, "b": 4.534, "c": 10.57}, "sites": [["La", "2a", 0, 0, 0], ["La", "2b", 0.5, 0, 0.1378], ["Ir", "2a", 0, 0, 0.2776], ["Pt", "2b", 0.5, 0, 0.8526], ["In", "4c", 0.1965, 0, 0.7138], ["In", "4c", 0.3, 0, 0.4222]], "relaxed_in": "r²SCAN", "starting_structure": "a calculated one from the Open Quantum Materials Database"}, "values": {"plasma_frequency_eV": 3.37, "rms_fermi_velocity_1e5_m_per_s": 4.13, "resistivity_times_mean_free_path_1e-16_ohm_m2": 19.6, "lowest_plasma_frequency_eV": 3.3, "highest_plasma_frequency_eV": 3.46, "resistivity_times_mean_free_path_along_best_axis_1e-16_ohm_m2": 19.0, "resistivity_times_mean_free_path_along_worst_axis_1e-16_ohm_m2": 20.3}, "ground_state": {"method": "r²SCAN", "program": "dft", "energy_above_hull_meV_per_atom": 10, "magnetic_order": "none"}, "notes_on_the_results": {"notes": ["The plasma frequency is 3.46 eV along b, 3.33 along a and 3.30 along c, with a root mean square of 3.37. On their own k-mesh, these sums have 0.60 states per eV and atom at the Fermi level.", "The resistivity times λ is 19.0 × 10⁻¹⁶ Ω m² along a, 19.6 along b and 20.3 along c, with a harmonic mean of 19.6."]}, "run_times": {"this_property": ["r²SCAN single point with band energies (8 atoms, 240 k-points, bands at 75 k-points): 31 s on 4 vCPUs (AMD EPYC).", "r²SCAN single point with band energies, 4 runs (8 atoms, 240 k-points): from 21 s (bands at 480 k-points) to 30 s (bands at 320 k-points) on 16 vCPUs (AMD EPYC), summing to 1.8 min.", "BoltzTraP2, band interpolation and Boltzmann transport, 3 runs (8 atoms, 5 bands): from 4 s (75 irreducible k-points) to 5 s (480 irreducible k-points) on 4 vCPUs (AMD EPYC), summing to 13 s.", "Together these used 31 vCPU-minutes."]}}